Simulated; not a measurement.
{"formula": "La2Pd4AgSn3", "space_group": "P-4m2", "property": "relaxed structure and formation energy", "method": {"name": "r²SCAN", "program": "dft", "known_error": "On alloys and other crystals with few anions or none in our tests, it missed measured formation enthalpies by 0.05 eV per atom and volumes by 1.5% on average. Its competing phases and elements may have used any of our builds. Put on one zero, their energies agreed within 0.13 meV per atom in nine of ten, but about one magnetic run in fifty ended in another state."}, "notes": ["A learned potential took the relaxation's first steps, and DFT finished it. No distortion of lower symmetry was looked for, except any that an order of spins or orbitals brings, so the crystal may be unstable against one.", "The values with spin–orbit coupling rest on a further run, with no atom moved. All the others leave it out.", "The hull is built from a list of measured and predicted phases of these elements, in the same method. Most of those were relaxed by a learned potential and then loosely by DFT, which in a few left the potential's cell as it was.", "In our tests the cohesive energies of 22 transition metals missed by 0.4 eV per atom on average, and a compound carries its elements' errors in proportion.", "The states at the Fermi level are averaged over about 0.1 eV.", "A label such as Pd1 counts that element's sites, in the structure's order.", "The formation energy is relative to double hcp La, fcc Pd (ferromagnetic in r²SCAN, unlike the real metal; the moments lower that metal by about 10 meV per Pd atom), fcc Ag and grey Sn.", "Our list of phases has no other structure of this formula, so none was compared.", "r²SCAN puts grey tin, the reference for Sn, about 0.1 eV per atom too far below white tin, the metal (against the real difference in Mehl et al., arXiv:2010.07168). So a metal's formation energy can be about 0.1 eV too high for each Sn atom, as our fit to measured intermetallics also finds, with a wide scatter. That changes its energy above the hull only where elemental Sn is a competing phase."], "values": {"formation_energy_eV_per_atom": -0.765, "energy_above_hull_meV_per_atom": 26, "cohesive_energy_eV_per_atom": 4.46, "band_gap_eV": 0.0, "states_at_fermi_level_per_eV_per_atom": 0.59, "unenhanced_sommerfeld_coefficient_mJ_per_K2_per_mol_of_atoms": 1.4, "density_g_per_cm3": 8.65, "volume_Å3_per_atom": 22.42, "magnetic_order": "none", "formation_energy_with_spin_orbit_eV_per_atom": -0.762, "band_gap_with_spin_orbit_eV": 0.0, "states_at_fermi_level_with_spin_orbit_per_eV_per_atom": 0.59, "dimensions_of_bonding": 3, "is_polar": false, "nearest_neighbours_Å": {"Pd–Sn": 2.58, "Pd–Ag": 2.68, "La–Pd": 3.49}, "neighbours": {"La": "8 Pd (4 at 3.49 and 4 at 3.51 Å), 2 Ag at 3.50 Å and 6 Sn (2 at 3.50 and 4 at 3.52 Å) [1 more Sn at 3.98 Å]", "Pd1 and Pd2": "4 Sn at 2.66 Å, 4 Pd at 3.26 Å and 4 La at 3.51 Å", "Pd3": "3 Sn (1 at 2.58 and 2 at 2.68 Å), 2 Ag at 2.68 Å and 4 La at 3.49 Å", "Ag": "4 Pd at 2.68 Å, 4 Sn at 3.26 Å and 4 La at 3.50 Å [distorted cuboctahedron]", "Sn1": "4 Pd at 2.68 Å, 4 Ag at 3.26 Å and 4 La at 3.50 Å [distorted cuboctahedron]", "Sn2": "5 Pd (1 at 2.58 and 4 at 2.66 Å) and 4 La at 3.52 Å [1 more La at 3.98 Å]"}, "lowest_mixture_of_other_formulas": [{"formula": "LaPd2Sn2", "space_group": "P4/nmm", "share_of_atoms": 0.5, "formation_energy_eV_per_atom": -0.861, "structure_is_by_analogy": true}, {"formula": "LaPd2Sn", "space_group": "Pnma", "share_of_atoms": 0.4, "formation_energy_eV_per_atom": -0.9, "structure_is_from": "Alexandria"}, {"formula": "Ag", "share_of_atoms": 0.1}], "energy_above_that_mixture_meV_per_atom": 26}, "structure": {"cell": {"a": 4.608, "c": 10.556}, "sites": [["La", "2g", 0, 0.5, 0.251], ["Pd", "1a", 0, 0, 0], ["Pd", "1b", 0.5, 0.5, 0], ["Pd", "2g", 0, 0.5, 0.6301], ["Ag", "1c", 0.5, 0.5, 0.5], ["Sn", "1d", 0, 0, 0.5], ["Sn", "2g", 0, 0.5, 0.8743]], "relaxed_in": "r²SCAN", "before_relaxation": {"source": "a calculated one from the Alexandria database", "space_group": "P-4m2", "cell": {"a": 4.545, "c": 11.028}, "sites": [["La", "2g", 0, 0.5, 0.2538], ["Pd", "1a", 0, 0, 0], ["Pd", "1b", 0.5, 0.5, 0], ["Pd", "2g", 0, 0.5, 0.6375], ["Ag", "1c", 0.5, 0.5, 0.5], ["Sn", "1d", 0, 0, 0.5], ["Sn", "2g", 0, 0.5, 0.8735]]}}, "notes_on_the_results": {"notes": ["No lower state came from starting with parallel or opposed spins."]}, "run_times": {"relaxation_and_ground_state": ["The learned potential PET-MAD, first guess at the structure, which DFT may not use (10 atoms): 11 s on 4 vCPUs (AMD EPYC).", "r²SCAN single point, 9 runs: from 15 s (10 atoms, 144 k-points, light settings) to 56 s (20 atoms, 72 k-points, spin-polarised, light settings) on 4 vCPUs (AMD EPYC), summing to 4.5 min.", "r²SCAN single point, 2 runs (20 atoms, 72 k-points, spin-polarised, light settings): 23 to 25 s each on 16 vCPUs (AMD EPYC).", "r²SCAN relaxation, 2 runs (10 atoms, 6 steps): 17 s (196 k-points) and 23 s (384 k-points) on 16 vCPUs (AMD EPYC).", "r²SCAN single point with band energies (10 atoms, 196 k-points, bands at 121 k-points): 16 s on 16 vCPUs (AMD EPYC).", "r²SCAN single point with density of states (10 atoms, 147 k-points, 1,176-point k-mesh for the density of states): 14 s on 16 vCPUs (AMD EPYC).", "r²SCAN+SOC single point with density of states (10 atoms, 147 k-points, 1,176-point k-mesh for the density of states): 53 s on 16 vCPUs (AMD EPYC).", "Together these used 64 vCPU-minutes."]}}